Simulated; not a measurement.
{"formula": "BaCa2WN4", "space_group": "Pmn2_1", "property": "Pockels effect", "method": {"name": "r²SCAN perturbation theory for χ⁽²⁾, the Raman tensors, the Born charges and the vibrations at Γ, in a clamped cell at 0 K and at low optical frequency", "program": "The DFT code, with our own scripts for combining those by Veithen, Gonze and Ghosez's formula", "known_error": "In our tests on ten bulk crystals with gaps over 1.5 eV in r²SCAN, a main entry was typically 16% from the measured one and 0.6 to 1.3 times it, but three or four times off against films of AlN and GaN, and other entries were rougher."}, "notes": ["r is in Voigt's notation, with x, y and z along a, b and c. Symmetry gives the entries that aren't listed, and all change sign in the inverted crystal.", "Each largest value is over all polarisations of the light and directions of the field. The field's sense, which isn't given, is the one that makes r positive, and its parts' signs follow that.", "A field E changes the refractive index n by −n³rE/2.", "The values leave out spin–orbit coupling.", "The remaining notes are on the crystal's structure and ground state.", "The gap in r²SCAN is typically 20 to 30% too narrow, by our tests."], "values": {"largest_r_pm_per_V": 4.09, "largest_n3r_pm_per_V": 43.4, "largest_n3r_over_the_permittivity_along_the_field_pm_per_V": 3.64, "of_the_largest_r": {"light_polarised": "along c", "field": "along c", "electrons_part_pm_per_V": 1.56, "ions_part_pm_per_V": 2.53, "clamped_permittivity_along_the_field": 11.9, "vibrations_that_give_most": [{"frequency_cm-1": 124, "part_pm_per_V": 1.14, "kinetic_energy": "41% on W, 41% on Ba and 12% on N"}, {"frequency_cm-1": 108, "part_pm_per_V": 0.67, "kinetic_energy": "57% on W, 28% on Ba and 11% on N"}, {"frequency_cm-1": 216, "part_pm_per_V": 0.38, "kinetic_energy": "54% on Ca, 24% on N and 13% on W"}]}, "r_pm_per_V": {"r33": 4.09, "r51": -1.89, "r42": -1.87, "r13": -1.86, "r23": -1.68}, "electrons_parts_pm_per_V": {"r33": 1.56, "r51": -1.31, "r42": -1.16, "r13": -1.28, "r23": -1.18}, "ions_parts_pm_per_V": {"r33": 2.53, "r51": -0.58, "r42": -0.72, "r13": -0.57, "r23": -0.5}, "refractive_indices_for_light_polarised": {"along a": 2.22, "along b": 2.175, "along c": 2.198}}, "structure": {"cell": {"a": 7.958, "b": 6.322, "c": 5.859}, "sites": [["Ba", "2a", 0, 0.1558, 0], ["Ca", "4b", 0.2452, 0.3281, 0.4891], ["W", "2a", 0, 0.8058, 0.4744], ["N", "2a", 0, 0.102, 0.5149], ["N", "2a", 0, 0.766, 0.1588], ["N", "4b", 0.195, 0.6808, 0.5943]], "relaxed_in": "r²SCAN", "starting_structure": "a calculated one from the Alexandria database"}, "ground_state": {"method": "r²SCAN", "program": "dft", "energy_above_hull_meV_per_atom": 44, "magnetic_order": "none"}, "notes_on_the_results": {"notes": ["The electrons' response keeps r²SCAN's own gap, which is about 3.0 eV on its k-mesh, though a mesh can miss the band edges. The cell is clamped, as above its acoustic resonances, so the part that a piezoelectric strain adds is left out.", "The product n³r is largest for about the same light and field as r.", "The ratio of n³r to the clamped permittivity along the field is largest for about the same light and field as r.", "The remaining notes are on the crystal's structure and ground state.", "The crystal lies 44 meV per atom above another structure of this formula, one from the Materials Project in space group Pbca."]}, "run_times": {"this_property": ["r²SCAN DFPT Raman tensors and χ⁽²⁾ with their ground state (16 atoms, 18 k-points, 48-point k-mesh for the density and further k-points of its own for the field's response): 2.8 min on 16 vCPUs (Intel Xeon).", "r²SCAN DFPT Γ-point phonons, permittivity and Born charges with their ground state (16 atoms, 36 k-points, further k-points of its own for the field's response): 69 s on 16 vCPUs (Intel Xeon).", "Together these used 63 vCPU-minutes."]}}